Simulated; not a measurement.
{"formula": "CaCuGe3", "space_group": "P2/m", "property": "optical response and colour of a metal", "method": {"name": "r²SCAN", "program": "dft", "known_error": "In our tests on 21 metals, its reflectance near 633 nm missed the measured one by 4 percentage points in the median, but by 19 to 28 in copper, TiN and AuAl₂, and in an earlier test by 38 in VN."}, "notes": ["The spectrum is that of independent particles, without local fields or spin–orbit coupling. The free electrons' damping isn't calculated, but taken as 0.1 eV. The transitions between bands are smeared by 0.1 eV, and their lifetimes, which would smooth peaks and dips, are left out.", "A reflectance is a flat surface's at normal incidence, and the colour is that of its mirror reflection in daylight. They and ε are means over polarisations. The film is free-standing and has that mean ε, and the sunlight is AM1.5G. The sphere is far smaller than the wavelength, and a value for a range is a mean over photon energy.", "r²SCAN puts the filled d bands of Cu too high, so any transitions from them begin too low, in a true metal by some tenths of an eV.", "The lowest plasmon is taken as the first energy at which ε₁ rises through zero with an ε₂ under 2, or under 5 if that zero is sharp. The strongest peak of energy loss can lie far higher. Over 8 eV ε₁ often grazes zero, so the plasmon can be many eV wide, and another zero could have counted. Its energy hasn't been tested against measurement."], "values": {"unscreened_plasma_energy_of_free_electrons_eV": 3.93, "least_unscreened_plasma_energy_over_polarisations_eV": 2.19, "polarisation_of_plasmon_and_onset": "in the direction in which the crystal conducts best", "lowest_plasmon_eV": 15.11, "interband_onset_eV": null, "reflectance_percent": {"450 nm": 54, "550 nm": 55, "633 nm": 54, "650 nm": 54}, "permittivity_at_633_nm": {"ε1": 3.1, "ε2": 18}, "interband_ε2": {"0.5 eV": 75, "0.75 eV": 40, "1 eV": 22, "1.25 eV": 20, "1.5 eV": 20, "2 eV": 18, "3 eV": 18, "5 eV": 7.6}, "colour_CIELAB": {"L*": 79, "a*": -2, "b*": 1, "C*": 2}, "sunlight_absorbed_by_an_opaque_piece_percent": 43, "daylight_through_a_10_nm_film_percent": 23, "width_of_hyperbolic_range_eV": 0.0, "absorption_of_a_small_sphere_in_water_um2_per_um3": {"400 to 700 nm": 14, "700 to 1350 nm": 5.2}, "mean_interband_ε2_from_800_to_2500_nm": 32}, "structure": {"cell": {"a": 4.21, "b": 4.181, "c": 11.128, "beta": 100.97}, "sites": [["Ca", "2m", 0.1704, 0, 0.3364], ["Cu", "2n", 0.4252, 0.5, 0.7783], ["Ge", "2m", 0.3757, 0, 0.8905], ["Ge", "2n", 0.0337, 0.5, 0.1125], ["Ge", "2n", 0.2823, 0.5, 0.5623]], "relaxed_in": "r²SCAN", "starting_structure": "a calculated one from the Alexandria database"}, "ground_state": {"method": "r²SCAN", "program": "dft", "energy_above_hull_meV_per_atom": 61, "magnetic_order": "none"}, "notes_on_the_results": {"notes": ["The free electrons' plasma energy is 3.93 eV (4.8 along b, 4.3 along a and 2.2 perpendicular to the ab plane). The plasmon is given for light polarised in the direction in which the crystal conducts best. With the transitions between bands, the lowest plasmon lies at 15.11 eV, where that polarisation's ε₁ rises through zero and ε₂, with the free electrons' part, is 0.42.", "For light polarised in the direction in which the crystal conducts best, the ε₂ of the transitions between bands is already over 1 at 0.3 eV, the lowest energy that is looked at, so no onset is given. A clear window, in which it stays under 1 just above the plasmon, is looked for only where the plasmon lies under 5 eV.", "At 633 nm, by axis, ε is −8.9 + 18i along b, 2.0 + 22i at 12° from a and 16 + 16i at 23° from c. Depending on the polarisation, the reflectance runs from 45 to 63%, a contrast of 18 points.", "The absorption of a small sphere of it in water has no strong, clear peak between 0.5 and 5 eV, but rises to 71 μm² per μm³ by 5 eV. The sphere's plasmon needs ε₁ near −3.5 and a small ε₂.", "From 0.67 eV to 3.05 eV, ε₁ is negative for one polarisation and positive for another. But to count as hyperbolic it has to be larger in size than ε₂ in both, and no such range is 0.05 eV wide. Within that stretch it comes nearest at 2.40 eV, where ε is −7.2 + 12i along b and 15 + 23i nearly perpendicular to the ab plane."]}, "run_times": {"this_property": ["r²SCAN single point with independent-particle optics (10 atoms, 320 k-points, 66 empty bands, k·p interpolation between the k-points): 88 min on 4 vCPUs (Intel Xeon 6975P-C)."]}}